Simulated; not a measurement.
{"formula": "CdZn4Se5", "space_group": "I-4m2", "property": "point defect", "of": {"defect": "Al on Zn's site", "site": ["Zn", "4e", 0, 0, 0.3944]}, "method": {"name": "r²SCAN supercell at one k-point, searched from several starting structures in PBEsol, corrected for its size, and set against HSE06's band edges", "program": "VASP 6.6.1, with our DFT code for the band edges and the permittivity, and pydefect 0.10.1 for the correction", "known_error": "Twenty donors' levels were 0.15 eV from measured ones on average, but the seven deeper than 0.1 eV were 0.4 off and the worst 1.4; formation energies were 0.5 eV off for Schottky and Frenkel pairs, nearly all in halides, and a like calculation of neutral oxygen vacancies was 0.8 eV off."}, "notes": ["Charges from +1 to −1 were calculated, in a supercell of 90 atoms whose images lie 12.2 Å apart. There, at one mean-value k-point, away from Γ, VASP relaxed eleven defect structures with PBEsol, and then, with r²SCAN, the best at each charge that the defect held. A relaxation stops, often at its first step in the second functional, once it is predicted to gain under 4 meV more in the first or 8 meV in the second, and that gain is counted. One that runs out of steps may have up to 50 meV left. The size correction (after Kumagai and Oba) uses a static permittivity of 9.6 to 9.8 by axis. Of two sites it is on the one that is lowest at a charge of +1, by 0.02 eV in PBEsol. Its other charges were started only there, and on another site its levels may differ.", "Only the nearest neighbours are listed, so longer bonds may be left out.", "The remaining notes are on the crystal's structure and ground state.", "The gap in r²SCAN is typically 20 to 30% too narrow, by our tests."], "caution": "Some of these results are doubtful; see the notes after them.", "values": {"host_band_gap_eV": 2.11, "stable_charges": [1, 0], "transition_levels": [{"charges": "+1/0", "above_valence_band_eV": 2.09, "below_conduction_band_eV": 0.02, "kind": "shallow donor"}], "formation_energy_with_fermi_level_at_valence_band_top_eV": {"+1": -1.41, "0": 0.69}, "formation_energy_with_fermi_level_in_mid_gap_eV": -0.35, "growth_for_these_energies": {"favours_the_defect": "most", "chemical_potentials_from_elements_at_0_K_eV": {"Al": -0.35, "Zn": -0.17}, "in_equilibrium_with": ["the phases into which the crystal would decompose, in its place", "elemental Cd", "solid CdSe from the Materials Project", "solid ZnSe from the Materials Project", "solid CdAl₂Se₄ from the Materials Project"]}}, "structure": {"cell": {"a": 4.057, "c": 28.986}, "sites": [["Cd", "2a", 0, 0, 0], ["Zn", "4e", 0, 0, 0.2019], ["Zn", "4e", 0, 0, 0.3944], ["Se", "2c", 0, 0.5, 0.25], ["Se", "4f", 0, 0.5, 0.0578], ["Se", "4f", 0, 0.5, 0.6537]], "relaxed_in": "r²SCAN", "starting_structure": "a calculated one from the Materials Project"}, "ground_state": {"method": "r²SCAN", "program": "our DFT code", "energy_above_hull_meV_per_atom": 9, "magnetic_order": "none"}, "notes_on_the_results": {"notes": ["Aligned by the mean electrostatic potential, HSE06's valence-band top lies 0.32 eV below r²SCAN's, and its conduction-band bottom 0.21 eV above r²SCAN's, whose gap is 1.59 eV with the supercell's settings. Unless it is said below, a deep level stays put while those edges move, so its depth changes by that edge's shift.", "The level (+1/0) is shallow: no deeper state of its electron was found by a search that began in PBEsol, and a hydrogen-like model with a calculated band mass of 0.13 free-electron masses binds it by roughly 0.019 eV.", "At a charge of +1, it has 4 Se at 2.41 Å, where Zn had 4 Se at 2.46 Å.", "These energies put the crystal 9 meV per atom above its competing phases of other formulas, which is within the functional's error, so it is taken as level with them, which narrows the chemical potentials' range or fixes them.", "At a charge of −1 the extra electrons spread widely from each of the search's usual starting structures that settled in PBEsol, whose conduction band lies too low. So three distorted starting structures were relaxed again at a k-point where that band lies 0.95 eV higher. The lowest structure that kept those electrons localised was relaxed in r²SCAN at the usual k-point, and kept them there too.", "With the Fermi level at the valence-band top, the formation energy is 4.17 eV at a charge of −1. By these runs that charge is never stable, and in a larger cell the defect may not keep it.", "With the Fermi level less than 1.41 eV above the valence-band top its energy is below zero, so it would form until it had pushed the Fermi level back.", "The remaining notes are on the crystal's structure and ground state.", "Learned potentials relaxed some other structures of this formula and put them higher, and DFT didn't calculate them, so one may still be lower."]}, "run_times": {"this_property": ["Our DFT code, r²SCAN single point (10 atoms, 49 k-points): 10 s on 4 vCPUs (AMD EPYC).", "Our DFT code, HSE06 single point with band energies (10 atoms, 49 k-points, bands at 1 k-point): 58 s on 16 vCPUs (AMD EPYC).", "Our DFT code, r²SCAN single point with band energies (10 atoms, 81 k-points, bands at 4 k-points): 14 s on 4 vCPUs (AMD EPYC).", "Our DFT code, r²SCAN DFPT Γ-point phonons, permittivity and Born charges with their ground state (10 atoms, 81 k-points, 200-point k-mesh for the density and further k-points of its own for the field's response): 99 s on 16 vCPUs (AMD EPYC).", "pydefect, finite-size charge corrections, 11 runs: 2 to 3 s each on 4 vCPUs, summing to 26 s.", "Its runs, timed or not, include those on the perfect crystal, and any on an element, but not those behind its hull of competing phases."]}}